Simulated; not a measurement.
{"formula": "FeIBr", "space_group": "P-1", "property": "effective masses", "method": {"name": "r²SCAN+U+rVV10 without spin–orbit coupling or phonons, as the bare bands' conductivity masses, averaged over each edge's carriers at 300 K", "program": "The DFT code and BoltzTraP2 26.3.1"}, "notes": ["A carrier's mass is the harmonic mean over directions.", "The distance to the next band is the least at one k-point, among the states within 0.1 eV of the edge.", "Spin–orbit coupling on its heavy atoms can change the masses markedly.", "The moments are held in their order, which a real crystal may have lost at 300 K. Another order, even of nearly the same energy, can halve or double a heavy mass.", "Values are capped at 50 mₑ. A heavier mass is only rough, and the interpolation's noise can make it far too light.", "These masses can depend strongly on the U, and with the same U two codes differed by a quarter in one of our tests. Real carriers in such a crystal may hop as small polarons, which are left out.", "The remaining notes are on the crystal's structure and ground state.", "In our tests on five chlorides and bromides, the gap in r²SCAN with a U was up to 1.5 eV too narrow.", "r²SCAN+U+rVV10 can choose the wrong magnetic order, or give one to a crystal that really has none.", "With a U, an order of the d orbitals can distort a crystal far more than it really does."], "caution": "Some of these results are doubtful; see the notes after them.", "values": {"electron_mass_mₑ": 26, "electron_masses_by_direction_mₑ": {"at 10° from a": 18, "at 7° from b": 27, "at 12° from the normal to the ab plane": 47}, "electron_density_of_states_mass_mₑ": 17, "effective_density_of_conduction_states_at_300_K_per_cm3": 1.7e+21, "distance_to_the_next_conduction_band_of_its_spin_eV": 0.0, "hole_mass_mₑ": 1.3, "hole_masses_by_direction_mₑ": {"at 6° from a": 0.54, "at 19° from c": 2.4, "normal to the ac plane": "over 50"}, "hole_density_of_states_mass_mₑ": 3.6, "effective_density_of_valence_states_at_300_K_per_cm3": 1.7e+20, "distance_to_the_next_valence_band_of_its_spin_eV": 0.21}, "structure": {"cell": {"a": 4.078, "b": 7.26, "c": 7.884, "alpha": 117.21, "beta": 103.59, "gamma": 91.53}, "sites": [["Fe", "2i", 0.0784, 0.2603, 0.1549], ["I", "2i", 0.1436, 0.9473, 0.2411], ["Br", "2i", 0.357, 0.5192, 0.7284]], "relaxed_in": "r²SCAN+U+rVV10 (U = 2.5 eV on Fe)", "starting_structure": "a calculated one from the Alexandria database"}, "ground_state": {"method": "r²SCAN+U+rVV10", "program": "dft", "energy_above_hull_meV_per_atom": 76, "magnetic_order": "antiferromagnetic"}, "notes_on_the_results": {"notes": ["Holes: 0.54 mₑ at 6° from a, 2.42 at 19° from c and 120 normal to the ac plane, with a harmonic mean of 1.32. Their density-of-states mass, with all bands and valleys, is 3.58 mₑ. At the edge's own wavevector, the next band of its spin lies 0.50 eV lower. Among the states within 0.1 eV of the edge, that vertical distance falls to about 0.21 eV.", "The magnetic cell is twice as large as the crystal's primitive cell. That folds the bands, so the next band can be the same one, brought from another wavevector.", "The remaining notes are on the crystal's structure and ground state.", "The crystal's relaxation began in space group C2/m with 6 atoms in the primitive cell, and didn't keep that symmetry."], "on_the_method": {"known_error": "We have no test on magnets or on bands as narrow as its electrons', whose masses depend strongly on the functional and the U, and whose real carriers often hop as small polarons."}}, "run_times": {"this_property": ["r²SCAN+U+rVV10 single point with band energies, 6 runs (12 atoms, 120 k-points, spin-polarised): from 29 s (bands at 1 k-point) to 2.1 min (bands at 320 k-points) on 16 vCPUs (Intel Xeon), summing to 7.2 min.", "BoltzTraP2, band interpolation and Boltzmann transport (12 atoms, 16 bands, 624 irreducible k-points): 8 s on 4 vCPUs (AMD EPYC).", "Together these used 1.9 vCPU-hours."]}}